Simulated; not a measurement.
{"defect": "a vacancy of O", "place": "1.3 Å into the amorphous Al₂O₃ from interface 1, orthorhombic HfO₂(100) under amorphous Al₂O₃", "stack": "orthorhombic HfO₂(100) on amorphous Al₂O₃", "series": ["the vacancy at site 223 in a stack of orthorhombic Hf₀.₅Zr₀.₅O₂(100) on amorphous Al₂O₃, and in stacks of the same bonding, by the share of Zr among Hf and Zr"], "model": "The clean cell has 285 atoms and is 11.3 × 11.3 Å in the plane. It repeats 13 Å of orthorhombic HfO₂ and 11 Å of amorphous Al₂O₃, with no vacuum. The periodic stack has 13 Å of orthorhombic HfO₂(100), at its own lattice, and 11 Å of amorphous Al₂O₃, with two abrupt interfaces and no hydrogen. The crystal's longest axis is normal to the interfaces, so it is polarised along them, and not across them. The glass was melted and quenched between the crystal's faces, with springs to keep the crystal whole, on the learned potential NEP89, and then annealed on the learned potential PET-MAD, while a restraint kept the layers from polarising along the normal. This one was chosen from 8 that r²SCAN relaxed, by their energies, gaps, built-in fields and odd coordinations. r²SCAN aged it by keeping whichever of 280 local disturbances lowered it, and relaxed its atoms and its period. It is one model of many possible local structures.", "method": "Plane-wave PAW DFT in our DFT code, with waves that fade out about a cutoff of 510 eV and end at 561, the one k-point (¼, ¼, ¼) and 0.01 eV of Gaussian smearing. The meta-GGA r²SCAN and the screened hybrid HSE06 each relaxed all the atoms, at a fixed lattice. The learned potential PET-MAD, which knows no charge, relaxed 46 starts near this site and proposed 15 forms. Rough neutral single points, and then the relaxed states' orbitals, suggested which charges could be stable with the Fermi level between about 0.0 and 6.1 eV on HSE06's scale below. No charge past ±4 was tried, nor past ±2 in a cell that differs from the clean one only by an O atom or an added H. r²SCAN relaxed the likeliest forms, and some that were built by rule, with the charge +2, +1 or 0. In each charge that it held, it also relaxed any new form among the lowest two that another learned potential found from those forms and 32 or more distortions. That search had two rounds, whose starts and forms are counted together, repeats included. The second had more and other distortions, and handed up to twice as many forms to r²SCAN. HSE06 relaxed the lowest of them and further starts, with the charge +2, +1 or 0. Each charge's lowest state was then solved again, in every functional, with a free spin and a search for lower electronic states. A charge counts only if it stays at the defect. Its periodic images are removed by this study's own solution of Komsa and Pasquarello's model, with a Gaussian charge and a fitted dipole between layers of calculated permittivity, lined up at the far atoms. As a check, HSE06 relaxed each state again in a cell of twice the area, without that search. A layer's band edges are calculated apart, in the same functional on a k-mesh, and lined up by the potential at its inner atoms. They are the bulk material's, and lack a thin layer's confinement, though a monolayer's are those of the lone sheet. A crystal's have r²SCAN's shift from spin–orbit coupling, which nothing else has, and a glass's lie in the tails of its bands. No energy has vibrations or temperature.", "known_errors": "Against 10 measured levels of dangling bonds at Si and SiC under SiO₂, HSE06 was 0.58 eV off on average (28% of the gap). That failed our check, as it did no better between like cases than predicting no change. On Si its +1/0 levels were on average 0.31 eV too low (28%), and its 0/−1 levels 0.13 eV too high (12%). On SiC those of a C adatom over a second-layer C, which may not be the measured centre, were 2.01 eV too high (62%). Against 46 measured levels of main-group defects in bulk crystals, placed in the middle of such stacks' channels, HSE06 gave a value for 43, and was 0.13 eV off on average (7% of the gap). That missed our marks, but beat predicting no change between like cases. Against 24 measured levels of transition metals placed likewise, HSE06 was 0.18 eV off on average (13% of the gap). That passed our check. Against 9 measured levels in insulators, which are less surely assigned, HSE06 gave a value for 7, and was 0.54 eV off on average (8% of the insulator's calculated gap), mostly too low. That missed our marks, but beat predicting no change between like cases. Against 36 measured valence offsets at insulators, HSE06 was 0.73 eV off on average (36% of their size), mostly too low. That missed our marks, but beat predicting no change between like cases. HSE06's isotropic hyperfine couplings were a median of 22% from 9 measured ones. That missed our marks, but beat predicting no change between like cases. This stack's HSE06 barrier for electrons from orthorhombic HfO₂ into amorphous Al₂O₃, as a mean over its interfaces, is 0.45 eV (164%) under the difference of their measured barriers on Si, and has the opposite sign, so which side's band edge is the higher is probably wrong here. A 4×4 k-mesh moved r²SCAN's formation energies of seven defects by up to 0.03 eV (about 1%) in a stack on Si that is 12 Å wide, and a Si vacancy's by 0.18 eV (about 5%) in one of 11 Å. The search for forms had one round unless the method says two, and it can miss a lower one, above all in a glass. After one round, a harder search put some charge over 0.1 eV lower in r²SCAN in 18 of 70 random defects, by 0.55 eV on average (19% of those formation energies) and up to 1.3. After two, a third round did so in 8 of 50 others, by 0.47 eV on average (23% of those formation energies) and up to 1.0. A state with fewer than two unpaired electrons had our DFT code's light search for lower electronic states, and its standard one lowered none of 180 such states. In 139 defects, VASP's r²SCAN levels on the same structures differed by 0.02 eV on average (0.8% of the first layer's HSE06 gap).", "notes": ["In HSE06 these atoms have left their sites in the clean stack, by up to 2.2 Å: in charge +2, Al196. The energies and levels of such a charge include that rearrangement.", "In HSE06's charge +2 the atoms that have moved or rebonded reach nearly or right across the cell, so that form may need its own periodic images. ", "No vacancy was annealed. An ionic glass can close up around an ionised one, so charge +2 may reach lower forms, which would raise its levels. In two bulk cells of amorphous IGZO, anneals gained 0.5 to 0.9 eV, though much of that may have been the glass's own ageing.", "In HSE06 the valence band of amorphous Al₂O₃ reaches into the gap of orthorhombic HfO₂, to 0.37 eV, so a level or a Fermi level under that lies in that band.", "In HSE06 the conduction band of amorphous Al₂O₃ reaches into the gap of orthorhombic HfO₂, to 5.81 eV, so a level or a Fermi level over that lies in that band."], "conventions": "Edges, levels and orbitals count from each functional's own valence edge of orthorhombic HfO₂, where that layer comes nearest to the defect. A formation energy has the Fermi level there, and exchanges atoms with O₂ molecules. Atoms keep their numbers in the clean stack. The near atoms' places count from the defect's centre, with z across the layers. Each is at its periodic image nearest that, so a bond may cross the cell's edge. An IAO charge is an atom's charge in our DFT code's intrinsic atomic orbitals. A distortion includes any shift of whole layers against each other, which so small a cell can exaggerate.", "the_site_in_the_clean_stack_in_HSE06": {"atoms": [{"atom": "O223", "bonds_angstrom": ["Al 1.762", "Al 1.813", "Al 1.999"], "bond_angles_degrees": [95.3, 122.5, 130.2], "iao_charge": -0.89}], "distances_between_its_neighbours_angstrom": [2.82, 3.24, 3.3]}, "band_edges_eV": {"HSE06": {"orthorhombic HfO₂": {"valence": 0.0, "conduction": 6.03}, "amorphous Al₂O₃": {"valence": 0.37, "conduction": 5.81}}, "HISS": {"orthorhombic HfO₂": {"valence": 0.0, "conduction": 6.91}, "amorphous Al₂O₃": {"valence": 0.37, "conduction": 6.88}}, "TASK": {"orthorhombic HfO₂": {"valence": 0.0, "conduction": 5.81}, "amorphous Al₂O₃": {"valence": 0.48, "conduction": 6.6}}, "r²SCAN": {"orthorhombic HfO₂": {"valence": 0.0, "conduction": 4.89}, "amorphous Al₂O₃": {"valence": 0.44, "conduction": 4.81}}, "G₀W₀ from HSE06, in the bulk crystal, on HSE06's scale, with no like correction to the defect's levels": {"known_error": "G₀W₀'s edges aren't shown to be better than the hybrids'. It has no vertex terms or vibrations, its gap of Si is 1.41 eV, or 26% over the 1.12 measured at room temperature, and a start from r²SCAN made seven crystals' gaps 6 to 15% narrower.", "orthorhombic HfO₂": {"valence": -0.82, "conduction": 6.08}}}, "lowest held charges as the Fermi level rises through the gap of orthorhombic HfO₂": {"HSE06": ["+2", "0"], "HISS": ["+2", "0"], "TASK": ["+2", "0"], "r²SCAN": ["+2", "0"]}, "charge_transition_levels": [{"charges": "+2/+1", "eV": {"HSE06": 4.54, "HISS": 5.24, "TASK": 4.06, "r²SCAN": 3.62}, "against orthorhombic HfO₂": {"in the gap": ["HSE06", "HISS", "TASK", "r²SCAN"]}, "in_HSE06": {"both_charges_can_be_the_lowest": false, "mass_weighted_distortion_angstrom_root_u": 17.7, "that without the shift of the whole orthorhombic HfO₂ against the rest": 15.6, "note": "The two charges differ in their bonds, so the distortion and any relaxation energy include that rebonding, which may have a barrier.", "from the edges of orthorhombic HfO₂, eV": {"over_valence": 4.54, "under_conduction": 1.49}, "from the edges of amorphous Al₂O₃, eV": {"over_valence": 4.17, "under_conduction": 1.27}, "at the fixed atoms of charge +1": {"vertical_level_eV": 1.58, "relaxation_energy_eV": 2.97}}}, {"charges": "+2/0", "eV": {"HSE06": 3.93, "HISS": 4.62, "TASK": 3.55, "r²SCAN": 3.12}, "against orthorhombic HfO₂": {"in the gap": ["HSE06", "HISS", "TASK", "r²SCAN"]}, "in_HSE06": {"both_charges_can_be_the_lowest": true, "mass_weighted_distortion_angstrom_root_u": 20.2, "note": "The two charges differ in their bonds, so the distortion and any relaxation energy include that rebonding, which may have a barrier.", "from the edges of orthorhombic HfO₂, eV": {"over_valence": 3.93, "under_conduction": 2.1}, "from the edges of amorphous Al₂O₃, eV": {"over_valence": 3.56, "under_conduction": 1.88}}}, {"charges": "+1/0", "eV": {"HSE06": 3.32, "HISS": 4.01, "TASK": 3.03, "r²SCAN": 2.62}, "against orthorhombic HfO₂": {"in the gap": ["HSE06", "HISS", "TASK", "r²SCAN"]}, "in_HSE06": {"both_charges_can_be_the_lowest": false, "mass_weighted_distortion_angstrom_root_u": 6.5, "note": "The two charges differ in their bonds, so the distortion and any relaxation energy include that rebonding, which may have a barrier.", "from the edges of orthorhombic HfO₂, eV": {"over_valence": 3.32, "under_conduction": 2.71}, "from the edges of amorphous Al₂O₃, eV": {"over_valence": 2.95, "under_conduction": 2.49}, "at the fixed atoms of charge +1": {"vertical_level_eV": 5.09, "relaxation_energy_eV": 1.77}, "at the fixed atoms of charge 0": {"vertical_level_eV": 1.35, "relaxation_energy_eV": 1.97}, "eV in a cell of twice the area": 3.39}}], "U = E(q+1) + E(q−1) − 2E(q), in eV, by q": {"+1": {"HSE06": -1.22, "HISS": -1.23, "TASK": -1.03, "r²SCAN": -1.0}}, "charge_states": [{"charge": "+2", "formation_energy_eV": {"HSE06": -1.41, "HISS": -2.32, "r²SCAN": 0.54}, "in_HSE06": {"net_spin_moment_mu_B": 0, "atoms": [{"atom": "Al172", "bonds_angstrom": {"O228": 1.724, "O261": 1.821, "O253": 1.827, "O217": 1.869, "O274": 2.053}, "iao_charge": 1.31, "iao_charge_in_the_clean_stack": 1.34}, {"atom": "Al196", "bonds_angstrom": {"O236": 1.74, "O241": 1.788, "O251": 1.82, "O262": 1.832}, "bond_angles_degrees": [89.0, 104.9, 105.1, 106.6, 123.7, 125.3], "iao_charge": 1.38, "iao_charge_in_the_clean_stack": 1.32}, {"atom": "Al188", "bonds_angstrom": {"O143": 1.739, "O146": 1.775, "O219": 1.779, "O265": 1.815}, "bond_angles_degrees": [89.6, 102.1, 102.4, 111.2, 114.4, 136.0], "iao_charge": 1.29, "iao_charge_in_the_clean_stack": 1.21}, {"atom": "O139", "bonds_angstrom": {"Al170": 1.845, "Hf45": 2.044, "Hf49": 2.162}, "bond_angles_degrees": [96.7, 104.6, 127.1], "iao_charge": -0.81, "iao_charge_in_the_clean_stack": -0.82}, {"atom": "O140", "bonds_angstrom": {"Al154": 1.759, "Al167": 2.019, "Hf50": 2.233, "Hf44": 2.483}, "bond_angles_degrees": [84.8, 93.0, 94.9, 96.9, 119.6, 143.5], "iao_charge": -0.88, "iao_charge_in_the_clean_stack": -0.88}, {"atom": "O149", "bonds_angstrom": {"Al161": 1.983, "Al157": 2.052, "Hf42": 2.201, "Hf49": 2.404}, "bond_angles_degrees": [83.1, 87.3, 91.1, 96.3, 151.2, 173.3], "iao_charge": -0.85, "iao_charge_in_the_clean_stack": -0.8}, {"atom": "Al180", "bonds_angstrom": {"O211": 1.775, "O253": 1.796, "O137": 1.826, "O237": 1.849, "O265": 1.899}, "iao_charge": 1.26, "iao_charge_in_the_clean_stack": 1.21}, {"atom": "Al160", "bonds_angstrom": {"O257": 1.727, "O209": 1.756, "O250": 1.757, "O229": 1.761}, "bond_angles_degrees": [98.1, 103.1, 103.1, 107.0, 109.1, 134.8], "iao_charge": 1.35, "iao_charge_in_the_clean_stack": 1.3}], "distances_across_the_defect_angstrom": {"Al172–Al188": 4.82, "Al196–Al188": 4.84, "Al172–Al196": 5.71}, "new_bonds_angstrom": {"Hf44–O140": 2.48, "O131–Al165": 1.99, "O145–Al192": 2.22, "O149–Al157": 2.05, "Al153–O255": 2.11, "Al153–O284": 1.93, "Al172–O253": 1.83, "Al172–O274": 2.05, "Al196–O251": 1.82, "Al196–O262": 1.83, "Al200–O254": 1.89}, "broken_bonds_angstrom": {"O139–Al188": 2.55, "O140–Al196": 3.37, "O149–Al180": 2.89, "Al160–O284": 2.77, "Al196–O219": 3.63, "Al200–O253": 2.44}, "largest_move_of_a_host_atom_angstrom": {"within 5 Å": 2.16, "beyond": 0.63}, "included_correction_for_periodic_images_eV": 0.23, "near_atoms_angstrom": {"Al188": [2.21, 0.74, -0.2], "O146": [1.22, 1.86, 0.75], "O143": [1.97, -0.27, -1.6], "Al172": [-2.58, 1.09, 0.07], "Hf50": [0.55, -1.24, -2.58], "O219": [2.73, -0.45, 1.03], "O235": [-1.12, -2.14, -1.76], "O261": [-2.05, 1.87, -1.48], "O236": [-0.78, -2.85, 1.19], "O217": [-1.74, 2.53, 0.91], "O228": [-2.93, -0.03, 1.33], "O140": [1.19, -2.79, -1.1], "O139": [1.19, 2.43, -1.81], "O122": [-0.52, 0.33, -3.23], "O274": [-3.07, -0.45, -1.2], "O241": [0.95, -1.59, 3.0], "Al167": [-0.66, -3.42, -0.6], "Al170": [0.83, 3.45, -0.31], "Hf45": [-0.57, 2.4, -2.85], "Al196": [0.61, -3.15, 2.2], "O265": [3.64, 1.5, -1.01], "Al154": [2.6, -3.52, -0.34], "O253": [-4.17, 1.78, -0.51], "O262": [1.8, -4.09, 1.17], "Hf49": [3.02, 3.43, -2.37], "Al161": [3.92, 3.5, 0.54], "O211": [4.95, 2.05, 1.07], "Al180": [5.41, 1.16, -0.39], "Hf44": [1.53, -4.52, -2.85], "O251": [0.21, -4.68, 3.09], "O237": [-5.62, -0.49, 0.42], "O137": [5.61, 0.34, -2.02], "O149": [4.99, 3.94, -1.08], "O257": [2.96, 2.73, 5.38], "O250": [0.44, 2.78, 6.44], "Al157": [-5.24, 5.14, 0.23], "Hf42": [-5.06, 4.65, -2.77], "Al160": [1.94, 3.71, 6.37], "O229": [2.34, 5.39, 6.01], "O209": [2.51, 3.66, 8.02]}}, "higher_forms_without_the_electronic_search": {"HSE06": [{"eV_higher": 0.11, "net_spin_moment_mu_B": 0, "new_bonds_angstrom": {"Hf44–O140": 2.72, "O131–Al165": 2.07, "O149–Al157": 2.02, "Al153–O255": 2.14, "Al153–O284": 1.93, "Al172–O212": 1.84, "Al172–O253": 1.75, "Al196–O251": 1.83, "Al196–O262": 1.82, "Al200–O254": 1.82}, "broken_bonds_angstrom": {"O139–Al188": 2.47, "O140–Al196": 3.25, "O149–Al180": 2.86, "Al152–O212": 2.35, "Al160–O284": 2.79, "Al172–O261": 2.65, "Al196–O219": 3.61, "Al200–O253": 2.7}}], "r²SCAN": [{"eV_higher": 0.19, "net_spin_moment_mu_B": 0, "new_bonds_angstrom": {"Hf44–O140": 2.65, "O131–Al165": 2.05, "O149–Al157": 2.02, "Al153–O284": 1.93, "Al172–O212": 1.85, "Al172–O253": 1.75, "Al196–O251": 1.83, "Al196–O262": 1.83, "Al200–O254": 1.82}, "broken_bonds_angstrom": {"O139–Al188": 2.46, "O140–Al196": 3.28, "O149–Al180": 2.87, "Al152–O212": 2.33, "Al160–O284": 2.77, "Al172–O261": 2.64, "Al196–O219": 3.61, "Al200–O253": 2.7}}, {"eV_higher": 0.44, "net_spin_moment_mu_B": 0, "new_bonds_angstrom": {"O131–Al165": 2.02, "O149–Al157": 2.1, "Al172–O253": 1.81, "Al196–O262": 1.85, "Al200–O254": 1.87}, "broken_bonds_angstrom": {"O139–Al188": 2.44, "O149–Al180": 2.87, "Al196–O219": 2.82, "Al200–O253": 2.61}}, {"eV_higher": 0.72, "net_spin_moment_mu_B": 0, "new_bonds_angstrom": {"O146–Al172": 1.87, "Al161–O265": 2.03, "Al195–O217": 2.29, "Al196–O262": 1.92}, "broken_bonds_angstrom": {"Hf43–O265": 3.03, "O146–Al170": 3.05}}]}}, {"charge": "+1", "formation_energy_eV": {"HSE06": 3.14, "HISS": 2.91, "r²SCAN": 4.16}, "in_HSE06": {"net_spin_moment_mu_B": 1, "atoms": [{"atom": "Al172", "bonds_angstrom": {"O228": 1.767, "O217": 1.819, "O261": 1.848}, "bond_angles_degrees": [86.5, 100.4, 117.1], "iao_charge": 1.0, "iao_charge_in_the_clean_stack": 1.34}, {"atom": "Al196", "bonds_angstrom": {"O236": 1.8, "O241": 1.825, "O140": 1.925, "O262": 1.952, "O219": 1.991}, "iao_charge": 1.29, "iao_charge_in_the_clean_stack": 1.32}, {"atom": "Al188", "bonds_angstrom": {"O143": 1.777, "O265": 1.802, "O146": 1.836, "O139": 1.978, "O219": 1.996}, "iao_charge": 1.18, "iao_charge_in_the_clean_stack": 1.21}], "distances_across_the_defect_angstrom": {"Al196–Al188": 3.38, "Al172–Al188": 3.44, "Al172–Al196": 3.99}, "new_bonds_angstrom": {"Al196–O262": 1.95}, "largest_move_of_a_host_atom_angstrom": {"within 5 Å": 0.73, "beyond": 0.19}, "hirshfeld_spins": {"Al172": 0.46, "Al188": 0.09}, "hyperfine_couplings_MHz": [{"atom": "Al172", "isotope": "Al-27", "isotropic": 882.8, "principal_values": [847.6, 847.7, 953.0]}, {"atom": "O146", "isotope": "O-17", "isotropic": -61.5, "principal_values": [-80.8, -52.0, -51.8]}, {"atom": "O228", "isotope": "O-17", "isotropic": -42.0, "principal_values": [-55.7, -35.4, -35.0]}, {"atom": "O261", "isotope": "O-17", "isotropic": -40.6, "principal_values": [-51.5, -35.3, -35.0]}], "localised_orbitals": [{"eV": 2.31, "spin": "up", "filling": 1.0, "share_on_the_near_atoms": 0.93, "largest_shares": {"Al172": 0.47, "O146": 0.09}}, {"eV": 4.75, "spin": "down", "filling": 0.0, "share_on_the_near_atoms": 0.87, "largest_shares": {"Al172": 0.38, "O146": 0.07, "Al188": 0.07}}], "included_correction_for_periodic_images_eV": 0.08, "near_atoms_angstrom": {"Al172": [-1.45, 1.07, 0.34], "Al188": [1.9, 0.81, -0.4], "O146": [1.18, 1.96, 0.83], "Al196": [0.95, -2.0, 1.22], "O219": [2.37, -0.65, 0.88], "O143": [1.96, -0.38, -1.72], "O140": [1.03, -2.47, -0.65], "O236": [-0.76, -2.55, 1.15], "O261": [-1.94, 1.75, -1.31], "O139": [1.19, 2.17, -1.64], "Hf50": [0.48, -1.31, -2.62], "O228": [-2.71, 0.29, 1.29], "O235": [-1.19, -2.18, -1.81], "O241": [0.93, -1.28, 2.9], "O122": [-0.52, 0.27, -3.26], "O217": [-1.59, 2.78, 0.95], "Al167": [-0.69, -3.35, -0.57], "O265": [3.52, 1.32, -0.99], "O262": [1.82, -3.74, 1.26]}}, "change of HSE06's formation energy in a cell of twice the area, eV": -0.07, "higher_forms_without_the_electronic_search": {"r²SCAN": [{"eV_higher": 0.4, "net_spin_moment_mu_B": 1, "new_bonds_angstrom": {"Al172–O243": 1.92, "Al196–O262": 1.96}, "broken_bonds_angstrom": {"Al172–O261": 3.21}}, {"eV_higher": 0.86, "net_spin_moment_mu_B": 1, "new_bonds_angstrom": {"O131–Al165": 2.08, "O149–Al157": 2.21, "Al172–O253": 1.89, "Al172–O274": 2.18, "Al196–O262": 2.05, "Al200–O254": 1.91}, "broken_bonds_angstrom": {"O149–Al180": 2.81, "Al200–O253": 2.53}}]}}, {"charge": "0", "formation_energy_eV": {"HSE06": 6.46, "HISS": 6.92, "r²SCAN": 6.77}, "in_HSE06": {"net_spin_moment_mu_B": 0, "atoms": [{"atom": "Al172", "bonds_angstrom": {"O228": 1.808, "O217": 1.876, "O261": 1.918}, "bond_angles_degrees": [81.9, 93.8, 111.6], "iao_charge": 0.88, "iao_charge_in_the_clean_stack": 1.34}, {"atom": "Al196", "bonds_angstrom": {"O236": 1.846, "O241": 1.862, "O140": 1.928, "O219": 2.043}, "bond_angles_degrees": [81.6, 82.8, 88.6, 93.8, 139.4, 160.8], "iao_charge": 1.0, "iao_charge_in_the_clean_stack": 1.32}, {"atom": "Al188", "bonds_angstrom": {"O143": 1.8, "O265": 1.815, "O146": 1.832, "O219": 1.921, "O139": 1.939}, "iao_charge": 1.15, "iao_charge_in_the_clean_stack": 1.21}], "distances_across_the_defect_angstrom": {"Al196–Al188": 2.87, "Al172–Al196": 2.9, "Al172–Al188": 3.33}, "largest_move_of_a_host_atom_angstrom": {"within 5 Å": 0.19, "beyond": 0.05}, "localised_orbitals": [{"eV": 1.97, "spin": "both", "filling": 1.0, "share_on_the_near_atoms": 0.93, "largest_shares": {"Al172": 0.32, "Al196": 0.23, "O146": 0.08}}], "included_correction_for_periodic_images_eV": 0.0, "near_atoms_angstrom": {"Al172": [-1.32, 0.91, 0.36], "Al196": [0.53, -1.24, 0.94], "Al188": [1.91, 0.86, -0.43], "O146": [1.25, 2.03, 0.82], "O219": [2.41, -0.45, 0.88], "O140": [1.01, -2.39, -0.53], "O143": [2.02, -0.38, -1.72], "O236": [-0.84, -2.46, 1.14], "O261": [-1.89, 1.69, -1.3], "Hf50": [0.49, -1.3, -2.58], "O139": [1.2, 2.18, -1.66], "O228": [-2.72, 0.26, 1.31], "O235": [-1.17, -2.21, -1.8], "O241": [0.83, -1.1, 2.78], "O217": [-1.56, 2.67, 0.97], "O122": [-0.5, 0.26, -3.26], "Al167": [-0.66, -3.34, -0.5], "O265": [3.54, 1.37, -1.06]}}, "change of HSE06's formation energy in a cell of twice the area, eV": 0.0, "higher_forms_without_the_electronic_search": {"r²SCAN": [{"eV_higher": 0.33, "net_spin_moment_mu_B": 0, "new_bonds_angstrom": {"Al172–O274": 1.96, "Al195–O217": 2.02}, "broken_bonds_angstrom": {"Al172–O217": 3.07}}, {"eV_higher": 0.92, "net_spin_moment_mu_B": 0, "new_bonds_angstrom": {"Hf44–O140": 2.68, "Al153–O284": 1.96, "Al158–O238": 2.14, "Al196–O251": 1.82, "Al196–O262": 1.83}, "broken_bonds_angstrom": {"O140–Al196": 3.19, "Al160–O284": 2.73, "Al196–O219": 3.6}}]}}], "to_add_to_HSE06's_formation_energies_eV": {"with O from amorphous Al₂O₃ that is in equilibrium with the element Al": -5.0}, "agreement_of_the_functionals": {"formation_energies_of_one_sign": "2 of 3"}, "run_times": ["r²SCAN relaxation in our DFT code, 21 runs (284 to 285 atoms): 126 to 1,975 s each on 16 vCPUs (AMD EPYC, Intel Xeon, Intel Xeon 6975P-C).", "search of the defect's forms with the learned potential PET-MAD, 2 runs (284 atoms): 313 to 413 s each on 16 vCPUs (AMD EPYC).", "r²SCAN single point with a search for lower states in our DFT code, 4 runs (284 to 285 atoms): 285 to 1,031 s each on 16 vCPUs (AMD EPYC, Intel Xeon, Intel Xeon 6975P-C).", "r²SCAN rough single points on the proposed forms in our DFT code, 4 runs (284 atoms): 163 to 290 s each on 16 vCPUs (AMD EPYC, Intel Xeon).", "relaxations with a learned potential, and not DFT, 6 runs (284 atoms): 6 to 22 s each on one shared H100.", "HSE06 relaxation in our DFT code, 5 runs (284 to 285 atoms): 463 to 2,331 s each on 32 vCPUs (AMD EPYC, Intel Xeon).", "HSE06 single point with a search for lower states in our DFT code (285 atoms): 61 s on one H200.", "HSE06 single point with a search for lower states in our DFT code, 6 runs (284 atoms): 59 to 99 s each on one H100.", "HISS single point with a search for lower states in our DFT code, 3 runs (284 atoms): 74 to 88 s each on one H100.", "HISS single point with a search for lower states in our DFT code (285 atoms): 80 s on one H200.", "TASK single point with a search for lower states in our DFT code, 3 runs (284 atoms): 18 to 28 s each on one H100.", "TASK single point with a search for lower states in our DFT code (285 atoms): 379 s on 16 vCPUs (AMD EPYC).", "r²SCAN relaxation in our DFT code (285 atoms): 14 s on one H100.", "HSE06 relaxation in our DFT code, 4 runs (569 to 570 atoms): 36 to 137 s each on one H100."]}